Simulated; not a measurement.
{"formula": "Nb3W(PO4)6", "space_group": "R3", "property": "effective masses", "method": {"name": "r²SCAN+U without spin–orbit coupling or phonons, as the bare bands' conductivity masses, averaged over each edge's carriers at 300 K", "program": "The DFT code and BoltzTraP2 26.3.1"}, "notes": ["A carrier's mass is the harmonic mean over directions.", "The distance to the next band is the least at one k-point, among the states within 0.1 eV of the edge.", "A density-of-states mass is that of one band with both spins which would hold as many carriers.", "Spin–orbit coupling on its heavy atoms can change the masses markedly.", "The moments are held in their order, which a real crystal may have lost at 300 K. Another order, even of nearly the same energy, can halve or double a heavy mass.", "Values are capped at 50 mₑ. A heavier mass is only rough, and the interpolation's noise can make it far too light.", "These masses can depend strongly on the U, and with the same U two codes differed by a quarter in one of our tests. Real carriers in such a crystal may hop as small polarons, which are left out.", "Coordinates of k are in the reciprocal axes of the conventional cell.", "The remaining notes are on the crystal's structure and ground state.", "The gap in r²SCAN+U may be too narrow, but a U on Mo or W can also open a gap in a crystal that is really a metal.", "The magnetic orders were compared without spin–orbit coupling, which is strong on W, and can change which is lowest.", "r²SCAN+U can choose the wrong magnetic order, or give one to a crystal that really has none."], "caution": "Some of these results are doubtful; see the notes after them.", "values": {"electron_mass_mₑ": 6.3, "electron_masses_by_direction_mₑ": {"in the ab plane": 6.3, "along c": 6.4}, "electron_density_of_states_mass_mₑ": 6.1, "effective_density_of_conduction_states_at_300_K_per_cm3": 3.8e+20, "conduction_bottom_at": "near k = (0, 0, 1.33)", "distance_to_the_next_conduction_band_of_its_spin_eV": 0.0, "distance_to_the_conduction_bottom_of_the_other_spin_eV": 0.04, "hole_mass_mₑ": 42, "hole_masses_by_direction_mₑ": {"in the ab plane": "over 50", "along c": 22}, "hole_density_of_states_mass_mₑ": 14, "effective_density_of_valence_states_at_300_K_per_cm3": 1.3e+21, "valence_top_at": "near k = (0, 0, 1.33)", "distance_to_the_next_valence_band_of_its_spin_eV": 0.0, "distance_to_the_valence_top_of_the_other_spin_eV": 2.65}, "structure": {"cell": {"a": 8.7, "c": 22.316}, "sites": [["Nb", "3a", 0, 0, 0], ["Nb", "3a", 0, 0, 0.2163], ["Nb", "3a", 0, 0, 0.4987], ["W", "3a", 0, 0, 0.7154], ["P", "9b", 0.0042, 0.7209, 0.1075], ["P", "9b", 0.0515, 0.3829, 0.2754], ["O", "9b", -0.0011, 0.1879, 0.2634], ["O", "9b", 0.0205, 0.1943, 0.5519], ["O", "9b", 0.0485, 0.8456, 0.053], ["O", "9b", 0.056, 0.836, 0.7689], ["O", "9b", 0.1706, 0.446, 0.3289], ["O", "9b", 0.1504, 0.6621, 0.8307], ["O", "9b", 0.175, 0.4578, 0.6187], ["O", "9b", 0.1615, 0.6866, 0.1153]], "relaxed_in": "r²SCAN+U (U = 3 eV on W)", "starting_structure": "a calculated one from the Materials Project"}, "ground_state": {"method": "r²SCAN+U", "program": "dft", "energy_above_hull_meV_per_atom": 0, "magnetic_order": "ferromagnetic", "kind_of_order_is_decided_in_this_method": false}, "notes_on_the_results": {"notes": ["Holes, whose edge lies at a point near k = (0, 0, 1.33): 76 mₑ in the ab plane and 22.4 along c, with a harmonic mean of 42.4. Their density-of-states mass, that of one band with both spins which would hold as many carriers as all their valleys do, is 14.0 mₑ. At the edge's own wavevector, the next band of its spin lies 0.03 eV lower. Among the states within 0.1 eV of the edge, that vertical distance falls to zero. The other spin's edge lies about 2.65 eV lower.", "The remaining notes are on the crystal's structure and ground state.", "The magnetic order is undecided, since the lowest states are too close to rank with confidence. The spins lie 8.7 Å or more apart and hardly couple, so they would be paramagnetic at all but the lowest temperatures."], "on_the_method": {"known_error": "We have no test on magnets or on bands as narrow as its electrons' and holes', whose masses depend strongly on the functional and the U, and whose real carriers often hop as small polarons."}}, "run_times": {"this_property": ["r²SCAN+U single point with band energies, 6 runs (34 atoms, 98 k-points, spin-polarised): from 35 s (bands at 1 k-point) to 9.3 min (bands at 320 k-points) on 16 vCPUs, summing to 20 min.", "BoltzTraP2, band interpolation and Boltzmann transport (34 atoms, 15 bands, 215 irreducible k-points): 5 s on 4 vCPUs (AMD EPYC).", "Together these used 5.3 vCPU-hours."]}}